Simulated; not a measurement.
{"film": "amorphous TiO₂", "guest": "Ba", "method": "Plane-wave PAW DFT in our DFT code, at Γ, in fixed periodic cells with one added atom of the guest. Many starts were proposed by a learned potential, and r²SCAN found every structure here, with a cutoff of 330 eV, coarse grids and a held total spin. Energies are single points at those structures, with a free spin and the program's search for lower electronic states, in r²SCAN, r²SCAN+rVV10 and PBEsol at 570 eV, and in HSE06 and DD-PBE0 at 510 eV. (The cutoffs are smooth, and the program's warnings quote their upper ends, 10% higher.) Another method may prefer another site, spin or path than r²SCAN's. DD-PBE0 is PBE0 with 1/ε∞ of exact exchange, here 0.18. A full shell with a wide gap was tested for a magnetic state only in r²SCAN. There is no spin–orbit coupling, and no thermal or zero-point term. A cell's highest filled and lowest empty Kohn–Sham levels are given where they lie at the guest, shifted for its images, which can put them outside the gap.", "cells": "The film is modelled by 6 periodic cells, with no surface, which were chosen from 8 for a low energy and a wide gap. First the learned potential PET-MAD-S 1.6 quenched them from the melt at a median rate of about 50 K/ps, with springs to keep hot anions from pairing. r²SCAN, in an earlier build of our DFT code, then aged each by keeping whichever of over 100 local disturbances lowered it, and r²SCAN+rVV10 relaxed it to zero stress. This record uses 3 of them.", "check_against_measurements": "We found no measured energy of solution or charge level to check these against. Ten ions' bonds in silica, two silicate glasses and As₂Se₃ were a mean of 3.7% from those in X-ray absorption, and mostly too long, which missed our mark of 3%. The measured ions have compensating charges nearby, which these lack, and six are in a glass of another composition.", "known_errors": "Cells scatter by a median 0.14 eV, and in 10 trials another seed's first search moved the stablest energy by a mean of 0.15 eV (each about 6% of a typical one), and at worst by 0.65 eV. In cells four times as large, 9 energies at charge +1 moved by a mean of 0.02 eV (about 1%), 16 at +2 by 0.10 eV (2%), and 10 at higher charges by 0.25 eV (5%), and at worst by 0.53 eV. About a tenth of charged sites have a potential that is centred away from the guest, and can be further off. VASP's r²SCAN, at the same structures, differed from 21 energies of solution by a mean of 0.04 eV (1.5%). A search twice as hard found a site over 0.1 eV lower for 16 of 81 charges, and ended that much higher for 3. Real films have rarer and deeper sites, and other defects, than a few small cells do, and their density may differ.", "film_alone": {"atoms_in_a_cell": {"O": 72, "Ti": 36}, "density_g_per_cm3": 3.83, "r²SCAN_permittivity_at_Γ_as_a_median_of_three_cells": {"static": 33.0, "optical": 5.44}, "gap_at_Γ_eV": {"r²SCAN": 3.01, "r²SCAN+rVV10": 3.01, "PBEsol": 2.63, "HSE06": 4.2, "DD-PBE0": 4.3}}, "definitions": "An energy of solution is that of moving one atom from its own crystal (bcc Ba, relaxed in each semilocal method on a dense mesh), or from the vacuum, to the lowest site found in a cell. Any electrons go to or from the middle of that method's gap. A real contact sets another Fermi level, and each eV higher adds the charge × 1 eV, so a negative energy needn't mean that the metal dissolves. A charge is the whole cell's, and needn't be the guest's oxidation state. Its images are corrected by Kumagai and Oba's scheme. Charges from 0 to +2 were tried. A learned potential relaxed over 100 starts in a cell, in its voids and its bonds, and at each charge r²SCAN relaxed the lowest few and some others. In cell 1 r²SCAN also started from low sites found there for Ca. In cell 2 r²SCAN also started from low sites found there for Ca. In cell 3 r²SCAN also started from low sites found there for Pb and Ca. The guest replaces no atom, so a slow reaction with the film could end lower. A charge has values only if r²SCAN leaves no loose electron, hole or spin in the film in at least half of the cells, though the film's own bonds may take up or give a pair of electrons. A level under 0 or over the gap lies in a band. Two of the film's atoms count as bonded up to 0.33 Å over their covalent radii's sum, unless both are Si, Ge, B or P and they share two or more N, O or C neighbours. A bond is listed as broken or made only if their distance also changes by over 0.5 Å, and a metal's contacts with metals, Si or Ge aren't listed.", "stablest_charge_at_mid-gap": {"r²SCAN": "+2", "r²SCAN+rVV10": "+2", "PBEsol": "+2", "HSE06": "+2", "DD-PBE0": "+2"}, "its_mean_energy_of_solution_eV": {"from_its_crystal": {"r²SCAN": -7.1, "r²SCAN+rVV10": -7.47, "PBEsol": -6.67}, "from_the_free_atom": {"r²SCAN": -9.11, "r²SCAN+rVV10": -9.67, "PBEsol": -8.79, "HSE06": -8.81, "DD-PBE0": -8.59}}, "references'_moments_μB": {"an_atom_of_its_crystal": {"r²SCAN": 0.0, "r²SCAN+rVV10": 0.1, "PBEsol": 0.0}}, "methods_agree_on": {"the_sign_from_its_crystal": true, "the_sign_from_the_free_atom": true}, "by_charge": {"+2": {"mean_from_its_crystal_eV": {"r²SCAN": -7.1, "r²SCAN+rVV10": -7.47, "PBEsol": -6.67}, "mean_from_the_free_atom_eV": {"r²SCAN": -9.11, "r²SCAN+rVV10": -9.67, "PBEsol": -8.79, "HSE06": -8.81, "DD-PBE0": -8.59}, "r²SCAN_lowest_sites": {"cell 1": {"from_its_crystal_eV": -6.59, "charge_correction_in_that_eV": 0.43, "film's_bonds_changed": {"broken": {"Ti–O": 1}, "made": {"Ti–O": 2}}, "neighbours_Å": "O 2.49, O 2.55, O 2.59, O 2.80, O 2.87, O 2.90, O 3.02, O 3.16, O 3.18", "guest's_Bader_charge_e": 1.65, "cell's_moment_μB": 0, "atoms_within_3.6_Å_of_the_guest_xyz": "O -0.75 -0.62 -2.29; O 0.60 -1.44 2.02; O 1.97 1.67 -0.08; O -0.42 2.62 0.90; O -2.75 0.79 0.26; O -1.88 -0.85 2.04; O 0.85 1.04 2.71; O 2.72 -0.32 -1.58; O -1.50 2.30 -1.61; Ti -0.25 -0.54 3.38; O 2.01 -2.80 0.18; Ti 1.07 3.39 0.36"}, "cell 2": {"from_its_crystal_eV": -6.81, "charge_correction_in_that_eV": 0.37, "film's_bonds_changed": {"broken": {"Ti–O": 2}, "made": {"Ti–O": 1}}, "neighbours_Å": "O 2.60, O 2.73, O 2.75, O 2.77, O 2.78, O 2.81, O 2.82, O 2.89, O 3.24", "guest's_Bader_charge_e": 1.63, "cell's_moment_μB": 0, "atoms_within_3.6_Å_of_the_guest_xyz": "O 1.99 0.88 -1.42; O 2.52 -0.46 0.93; O 0.73 -0.15 2.65; O -0.35 -1.42 -2.36; O -1.41 -2.40 -0.02; O -1.71 1.30 1.81; O -2.65 -0.33 -0.93; O 1.64 1.98 1.34; O -2.03 -1.21 2.21; Ti -0.92 0.14 3.14; Ti -3.08 -1.21 0.60; Ti 2.36 2.43 -0.48; O -1.43 0.96 -2.99; O 2.43 -1.71 -1.77; Ti -2.14 -0.73 -2.63; Ti 3.47 -0.31 -0.73"}, "cell 3": {"from_its_crystal_eV": -7.89, "charge_correction_in_that_eV": 0.36, "film's_bonds_changed": {"broken": {"Ti–O": 34}, "made": {"Ti–O": 39}}, "neighbours_Å": "O 2.58, O 2.70, O 2.70, O 2.74, O 2.85, O 2.92, O 3.08", "guest's_Bader_charge_e": 1.7, "cell's_moment_μB": 0, "atoms_within_3.6_Å_of_the_guest_xyz": "O -1.12 0.31 -2.31; O 1.54 2.21 -0.11; O -0.86 -0.79 2.43; O -0.65 -2.66 -0.15; O -1.97 1.89 0.82; O 1.88 -2.00 -0.98; O 3.05 0.11 0.42; O 1.42 -2.67 1.66; O -0.51 3.46 -0.57"}}}}, "charges_with_no_value": {"0": "In r²SCAN an electron lies in the film, away from the guest, in most or all of the cells.", "+1": "In r²SCAN an electron lies in the film, away from the guest, in most or all of the cells."}, "run_times": ["the guest's starting places, by geometry alone, 3 runs: 6 s each on 4 vCPUs (AMD EPYC 9755).", "relaxations with a learned potential, and not DFT, 18 runs (109 atoms): 3 to 28 s each on one shared H100.", "relaxations at each charge, in r²SCAN at the searches' cutoff, in our DFT code, 3 runs (109 atoms): 31 to 40 s each on one H100.", "relaxations at each charge, in r²SCAN at the searches' cutoff, in our DFT code, 5 runs (109 atoms): 1 to 110 s each on 4 vCPUs (AMD EPYC 9755).", "single points in r²SCAN, then r²SCAN+rVV10, then PBEsol, with the search for lower states, in our DFT code, 6 runs (108 to 109 atoms): 77 to 203 s each on 8 vCPUs (AMD EPYC, AMD EPYC 9755).", "single points in HSE06, then DD-PBE0, with the search for lower states, in our DFT code, 3 runs (108 atoms): 14 to 15 s each on one H200.", "relaxations of the film with the guest taken out, in r²SCAN at the searches' cutoff, in our DFT code, 4 runs (108 atoms): 58 to 208 s each on 4 vCPUs (AMD EPYC 9755).", "single points in HSE06, then DD-PBE0, with the search for lower states, in our DFT code, 3 runs (109 atoms): 15 to 17 s each on one H100.", "single points in r²SCAN, with the search for lower states, in our DFT code, 3 runs (108 atoms): 97 to 191 s each on 8 vCPUs (AMD EPYC 9755).", "the free atom in r²SCAN, in our DFT code (1 atoms): 441 s on 8 vCPUs (AMD EPYC).", "the free atom in r²SCAN+rVV10, in our DFT code (1 atoms): 303 s on 8 vCPUs (AMD EPYC).", "the free atom in PBEsol, in our DFT code (1 atoms): 15 s on 8 vCPUs (AMD EPYC).", "the free atom in HSE06, in our DFT code (1 atoms): 33 s on 8 vCPUs (AMD EPYC).", "the free atom in DD-PBE0, in our DFT code (1 atoms): 43 s on 8 vCPUs (AMD EPYC 9755).", "the guest's own crystal, relaxed in r²SCAN, in our DFT code (1 atoms): 53 s on 8 vCPUs (AMD EPYC).", "the guest's own crystal, relaxed in r²SCAN+rVV10, in our DFT code (1 atoms): 241 s on 8 vCPUs (AMD EPYC).", "the guest's own crystal, relaxed in PBEsol, in our DFT code (1 atoms): 17 s on 8 vCPUs (AMD EPYC)."]}